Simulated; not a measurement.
{"formula": "SrSF", "space_group": "Cmce", "property": "doping limits", "method": {"name": "r²SCAN supercells of the charged native defects, at one k-point, corrected for their size, and set against HSE06's band edges", "program": "VASP 6.6.1, with our DFT code for the band edges and the permittivity, and pydefect 0.10.1 for the correction", "known_error": "Where two crystals' limits differed by 0.75 eV or more, the one with the lower value had reached the higher measured carrier density in 26 of 26 p-type pairs, mostly against three oxides, and 36 of 47 n-type ones, and in wide gaps the limits can be too hopeful by 0.7 eV or more."}, "notes": ["The limits are from vacancies of Sr, S and F; the vacancy of a whole S₂ group; interstitial Sr, S and F; the antisites Sr on S, Sr on F, S on Sr, S on F, F on Sr and F on S. Net charges are in brackets, with any spin. The elements' usual charges are no guide here, so each is taken with its electrons paired at growing charges of both signs, up to one that is too great for it, and beyond 4 only as far as its ions' full charges lead. One that involves only Sr keeps its usual charge, though. Unpaired electrons are tried where one of those states has a level for them. A listed state needn't be the defect's stable one anywhere in the gap, and at a high charge may include carriers that the host traps beside it. A defect that rebuilds its bonds in a way that wasn't calculated may cost less, which would make a limit too hopeful. No group was calculated as an interstitial. The supercell has 72 atoms, and its images lie 12.1 Å apart. There, at one mean-value k-point, away from Γ, VASP relaxed 104 defect structures with PBEsol, and then, with r²SCAN, each defect's best at each charge that it held. A relaxation stops, often at its first step in the second functional, once it is predicted to gain under 4 meV more in the first or 8 meV in the second, and that gain is counted. One that runs out of steps may have up to 50 meV left. The size correction (after Kumagai and Oba) uses a static permittivity of 8.3 to 8.6 by axis.", "A limit is the Fermi level at which the first of these native defects costs nothing, and says nothing of whether a dopant dissolves or is shallow. The growth may be as rich in F as the element is at 0 K, and isn't limited by the hot gas.", "The remaining notes are on the crystal's structure and ground state.", "The gap in r²SCAN is typically 20 to 30% too narrow, by our tests."], "structure": {"cell": {"a": 13.201, "b": 6.047, "c": 6.042}, "sites": [["Sr", "8d", 0.1489, 0, 0], ["S", "8f", 0, 0.1234, 0.3766], ["F", "8e", 0.25, 0.2573, 0.25]], "relaxed_in": "r²SCAN", "starting_structure": "a calculated one from the Alexandria database"}, "values": {"host_band_gap_eV": 2.72, "p_type_limit_above_valence_band_eV": -1.03, "n_type_limit_below_conduction_band_eV": 1.64, "growth_for_these_limits": "the only one that competing phases leave"}, "ground_state": {"method": "r²SCAN", "program": "our DFT code", "energy_above_hull_meV_per_atom": 13, "magnetic_order": "none"}, "notes_on_the_results": {"notes": ["Aligned by the mean electrostatic potential, HSE06's valence-band top lies 0.39 eV below r²SCAN's, and its conduction-band bottom 0.31 eV above r²SCAN's, whose gap is 2.02 eV with the supercell's settings. The chemical potentials are bounded by the crystal's competing phases, calculated in our DFT code with r²SCAN at 0 K. Any lower form of its own formula is ignored. These energies put the crystal 13 meV per atom above its competing phases of other formulas, which is within the functional's error, so it is taken as level with them, which narrows the chemical potentials' range or fixes them.", "p-type limit: −1.03 eV, counted from the valence-band top into the gap, and so inside the band. Only with the Fermi level there would the S₂ vacancy (2+) cost nothing. This is with chemical potentials, counted from the elements at 0 K, of −4.93 eV for Sr, 0.00 eV for S and −3.90 eV for F, in equilibrium with elemental S, solid SrF₂ from the Materials Project and solid SrS from the Materials Project.", "In that growth, with the Fermi level at the valence-band top, the formation energies, in the order in which the donors would pin it, are 2.06 eV for the S₂ vacancy (2+), 1.61 eV for F on S (+), 1.62 eV for the F vacancy (+), 2.08 eV for the S₂ vacancy (+, spin 1/2), 5.20 eV for interstitial Sr (2+), 5.22 eV for Sr on S (2+), 7.86 eV for Sr on F (3+), 7.98 eV for Sr on F (2+, spin 1/2), 5.66 eV for Sr on F (+), 5.75 eV for interstitial Sr (+, spin 1/2) and 5.85 eV for Sr on S (+, spin 1/2). Where a defect costs more at a greater charge, by these energies it never takes that charge with the Fermi level in the gap. Around the S₂ vacancy (2+), its 2 nearest S (at first 3.22 Å away) move about 0.55 Å inwards, its 8 nearest Sr (at first 3.61 Å away) move about 0.15 Å outwards, and its 4 nearest F (at first 3.92 Å away) move about 0.05 Å outwards, counted from where the group's middle was.", "n-type limit: 1.64 eV, counted from the conduction-band bottom into the gap. With the Fermi level there, the Sr vacancy (2−) costs nothing. This is in the same growth.", "In that growth, with the Fermi level at the conduction-band bottom, the formation energies, in the order in which the acceptors would pin it, are −3.28 eV for the Sr vacancy (2−), −4.05 eV for F on Sr (3−), −1.30 eV for interstitial F (−), −2.46 eV for S on Sr (2−), −3.66 eV for S on Sr (4−), −0.91 eV for the Sr vacancy (−, spin 1/2), −1.80 eV for interstitial F (2−, spin 1/2), −2.30 eV for interstitial F (3−), −0.76 eV for S on F (−), −1.20 eV for S on F (2−, spin 1/2), −1.17 eV for the S vacancy (2−), −1.65 eV for S on F (3−), −0.54 eV for F on S (−), −1.03 eV for the S₂ vacancy (2−), −1.49 eV for the S vacancy (3−, spin 1/2), −1.47 eV for interstitial S (3−, spin 1/2), −1.46 eV for the S₂ vacancy (3−, spin 1/2), −1.86 eV for the S₂ vacancy (4−), −1.75 eV for the S vacancy (4−), −1.19 eV for the F vacancy (3−), −1.58 eV for interstitial S (4−), −0.78 eV for F on S (2−, spin 1/2), −0.74 eV for the F vacancy (2−, spin 1/2), −0.97 eV for F on S (3−), −0.40 eV for interstitial S (2−), −0.04 eV for the S vacancy (−, spin 1/2), 0.15 eV for the S₂ vacancy (−, spin 1/2), 0.65 eV for interstitial S (−, spin 1/2), 3.27 eV for Sr on S (4−), 3.58 eV for Sr on S (3−, spin 1/2), 4.09 eV for Sr on S (2−), 2.91 eV for the F vacancy (−), 4.70 eV for Sr on F (−) and 5.30 eV for Sr on S (−, spin 1/2). For Sr on F (3−) there is only a rough estimate from PBEsol, by which it would pin the Fermi level later. Around the Sr vacancy (2−), its 4 nearest F (at first 2.49 to 2.55 Å away) move about 0.35 Å outwards.", "HSE06 often falls short in a gap this wide. DD-RSH-CAM, a hybrid whose exact exchange follows the crystal's screening in r²SCAN, puts the band edges 3.9 eV apart, by our DFT code and without spin–orbit coupling. With its edges in place of HSE06's, the same defects would give a p-type limit of −0.38 eV and an n-type limit of 2.17 eV. In our tests on four oxides and nitrides, published n-type limits lay within about 0.2 eV of DD-RSH-CAM's, and three p-type ones between the two hybrids'.", "The S vacancy (2+), the S vacancy (+), the F vacancy (3+), the F vacancy (2+), the S₂ vacancy (4+), the S₂ vacancy (3+), interstitial S (2+), interstitial S (+), interstitial F (+), Sr on S (4+), Sr on S (3+), S on Sr (2+), S on Sr (+), S on F (+), F on Sr (+), F on S (3+), F on S (2+) and F on Sr (−) are left out, since each doesn't hold that charge here, and takes electrons from the valence band or from distant atoms. Whether a defect holds a charge was tested only in PBEsol or r²SCAN, so a state that is left out might be held with the Fermi level between r²SCAN's band edge and HSE06's. The p-type limit lies beyond r²SCAN's own band edge, so such a state could pin the Fermi level sooner. A hole or an electron in a wide orbital that is made of a band's own states is taken to move with that band's edge from r²SCAN to HSE06. The formation energies above include that change, which is 0.39 eV for the Sr vacancy (−, spin 1/2). Far inside a band, a charge state that wasn't calculated can form first. So may one that the defect doesn't hold at the band's edge. Such a limit can therefore be too hopeful, by up to about 1 eV."]}, "run_times": {"this_property": ["Our DFT code, r²SCAN single point (12 atoms, 36 k-points): 10 s on 4 vCPUs (Intel Xeon Platinum 8259CL).", "Our DFT code, HSE06 single point with band energies (12 atoms, 36 k-points, bands at 3 k-points): 50 s on 16 vCPUs (AMD EPYC).", "Our DFT code, r²SCAN single point with band energies (12 atoms, 90 k-points, bands at 4 k-points): 10 s on 4 vCPUs (AMD EPYC).", "Our DFT code, r²SCAN DFPT Γ-point phonons, permittivity and Born charges with their ground state (12 atoms, 64 k-points, further k-points of its own for the field's response): 41 s on 16 vCPUs (AMD EPYC).", "pydefect, finite-size charge corrections, 149 runs: 2 to 3 s each on 4 vCPUs (AMD EPYC), summing to 6.2 min.", "Our DFT code, r²SCAN DFPT permittivity and Born charges with their ground state (12 atoms, 64 k-points, further k-points of its own for the field's response): 26 s on 16 vCPUs (AMD EPYC).", "Our DFT code, RPA@r²SCAN dielectric matrix at one q-point with its ground state (12 atoms, 4 k-points, 1,006 empty bands, 150 eV screening cutoff): 24 s on 16 vCPUs (AMD EPYC).", "Our DFT code, DD-RSH-CAM single point (12 atoms, 36 k-points): 29 s on 16 vCPUs (AMD EPYC).", "Our DFT code, DD-RSH-CAM's screened stand-in single point with band energies (12 atoms, 36 k-points, bands at 3 k-points): 57 s on 16 vCPUs (AMD EPYC).", "Its runs, timed or not, include those on the perfect crystal, and any on an element, but not those behind its hull of competing phases."]}}